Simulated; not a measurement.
{"formula": "LiPaPt6", "space_group": "P4/mmm", "property": "plasma frequency and Fermi velocity", "method": {"name": "r²SCAN", "program": "The DFT code and BoltzTraP2 26.3.1", "known_error": "In our tests on 28 metals, its plasma frequencies missed the measured ones by 13% in the median and were mostly too high, most of all in the magnets Fe and FeSn, at 1.7 and 2.6 times the measured."}, "notes": ["BoltzTraP2 interpolated the bands from 972 irreducible k-points. The sums over the Fermi surface are at 300 K, without spin–orbit coupling. The plasma frequency is Drude's, unscreened. All electrons are taken to have one mean free path λ, which isn't calculated. Correlations that make electrons heavier are left out.", "In reality an actinide's 5f bands are much changed by spin–orbit coupling and by correlation, which are left out, so these figures are only a rough guide wherever those bands reach the Fermi level.", "The remaining notes are on the crystal's structure and ground state.", "Few compounds of Pa have been made, so a missing competing phase is likelier than usual.", "DFT can miss strong correlation in the 5f bands of protactinium, so the real states at the Fermi level may be quite different."], "structure": {"cell": {"a": 5.69, "c": 4.007}, "sites": [["Li", "1a", 0, 0, 0], ["Pa", "1c", 0.5, 0.5, 0], ["Pt", "2f", 0, 0.5, 0], ["Pt", "4k", 0.2442, 0.2442, 0.5]], "relaxed_in": "r²SCAN", "starting_structure": "a calculated one from the Alexandria database"}, "values": {"plasma_frequency_eV": 4.22, "rms_fermi_velocity_1e5_m_per_s": 4.01, "resistivity_times_mean_free_path_1e-16_ohm_m2": 12.4, "lowest_plasma_frequency_eV": 3.79, "highest_plasma_frequency_eV": 4.42, "resistivity_times_mean_free_path_along_best_axis_1e-16_ohm_m2": 11.8, "resistivity_times_mean_free_path_along_worst_axis_1e-16_ohm_m2": 13.8}, "ground_state": {"method": "r²SCAN", "program": "dft", "energy_above_hull_meV_per_atom": 0, "magnetic_order": "none"}, "notes_on_the_results": {"notes": ["The plasma frequency is 4.42 eV in the ab plane and 3.79 along c, with a root mean square of 4.22. On their own k-mesh, these sums have 0.69 states per eV and atom at the Fermi level.", "The resistivity times λ is 11.8 × 10⁻¹⁶ Ω m² in the ab plane and 13.8 along c, with a harmonic mean of 12.4."]}, "run_times": {"this_property": ["r²SCAN single point with band energies, 2 runs (8 atoms, 350 k-points): 17 s (bands at 69 k-points) and 19 s (bands at 164 k-points) on 4 vCPUs (Intel Xeon).", "r²SCAN single point with band energies, 5 runs (8 atoms, 350 k-points): from 11 s (bands at 320 k-points) to 25 s (bands at 972 k-points) on 16 vCPUs (Intel Xeon), summing to 77 s.", "BoltzTraP2, band interpolation and Boltzmann transport, 4 runs (8 atoms, 6 bands): from 3 s (69 irreducible k-points) to 9 s (972 irreducible k-points) on 4 vCPUs (AMD EPYC), summing to 21 s.", "Together these used 24 vCPU-minutes."]}}